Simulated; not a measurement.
{"formula": "HgSe0.881Te0.119", "space_group": "P3_221", "property": "random alloy", "of": {"alloy": "HgSe1-xTex", "x": 0.119}, "method": {"name": "r²SCAN+rVV10 on a special quasirandom cell of 84 atoms, at 0 K and without the entropy of mixing; the gap is HSE06's without spin–orbit coupling, self-consistent on one k-point, plus what a dense mesh adds in the end members, and with degenerate band edges averaged", "program": "The DFT code, and icet 4.0 for the arrangement", "known_error": "In our tests on 150 semiconductors to which it gave 1 to 4 eV, HSE06 missed the measured gap by 0.3 eV on average, and was up to about 1 eV too narrow in ionic ones; in 15 alloys, mostly of tetrahedral semiconductors, its bowing was 0.2 eV off on average."}, "notes": ["The distances are means over each shared site's 2 nearest atoms.", "Coordinates of k are in the reciprocal axes of the conventional cell."], "structure": {"cell": {"a": 4.335, "c": 9.853}, "sites": [["Hg", "3a", 0.3067, 0, "2/3"], [{"Se": 0.881, "Te": 0.119}, "3b", 0.4846, 0, "1/6"]], "relaxed_in": "r²SCAN+rVV10", "starting_structure": "one between the relaxed HgSe and HgTe, both begun in the structure of HgSe, which is a calculated one from the Materials Project"}, "values": {"band_gap_eV": 1.33, "band_gap_with_spin_orbit_eV": 1.3, "gap_type": "indirect", "valence_top_at": "near k = (0.04, 0, 0.44)", "conduction_bottom_at": "Γ", "least_direct_gap_eV": 1.43, "bowing_at_this_x_eV": 0.44, "end_members_gaps_in_this_structure_eV": {"HgSe": 1.42, "HgTe": 1.0}, "mixing_energy_meV_per_atom": 4.3, "interaction_parameter_eV_per_shared_site": 0.082, "formation_energy_eV_per_atom": -0.237, "density_g_per_cm3": 8.86, "volume_Å3_per_atom": 26.73, "volume_above_vegards_law_percent": 0.3, "mean_nearest_neighbour_distances_Å": {"Hg–Se": 2.53, "Hg–Te": 2.68}}, "ground_state": {"method": "r²SCAN+rVV10", "program": "dft", "energy_above_hull_meV_per_atom": 4}, "notes_on_the_results": {"notes": ["The gap with spin–orbit coupling is HSE06's, less the 0.03 eV that the coupling takes from r²SCAN+rVV10's gap in this cell.", "The structure is the supercell's average, in HgSe's symmetry, and the atoms lie up to 0.17 Å from its sites. A learned potential took the relaxation's first steps, and DFT finished it.", "The formation energy is relative to solid Hg, trigonal Se and trigonal Te.", "The HgSe on the hull lies 24 meV per atom below its usual form, which is in space group F-43m (COD 9000047)."]}, "run_times": {"this_property": ["r²SCAN+rVV10 single point, 2 runs (6 atoms): 5 s (50 k-points) and 15 s (75 k-points, spin-polarised) on 4 vCPUs (AMD EPYC).", "r²SCAN+rVV10 relaxation (6 atoms, 75 k-points, 7 steps): 17 s on 4 vCPUs (AMD EPYC).", "r²SCAN+rVV10 relaxation (6 atoms, 243 k-points, 5 steps): 5 s on 16 vCPUs (AMD EPYC).", "r²SCAN+rVV10 single point with band energies, 4 runs (6 atoms, 81 k-points): from 11 s (bands at 9 k-points) to 22 s (bands at 69 k-points) on 4 vCPUs (AMD EPYC), summing to 61 s.", "r²SCAN+rVV10+SOC single point with band energies (6 atoms, 50 k-points, bands at 9 k-points): 17 s on 4 vCPUs (AMD EPYC).", "The learned potential PET-MAD, first guess at the structure, which DFT may not use (6 atoms): 9 s on 4 vCPUs (AMD EPYC).", "r²SCAN+rVV10 single point, 4 runs (6 atoms): from 13 s (75 k-points, spin-polarised) to 21 s (112 k-points) on 4 vCPUs (Intel Xeon), summing to 70 s.", "r²SCAN+rVV10 relaxation, 2 runs (6 atoms): 25 s (75 k-points, 7 steps) and 26 s (144 k-points, 6 steps) on 4 vCPUs (Intel Xeon).", "r²SCAN+rVV10 relaxation, 2 runs: 10 s (6 atoms, 243 k-points, 2 steps) and 4.0 min (84 atoms, 2×2×2 k-mesh, 7 steps) on 16 vCPUs (Intel Xeon).", "r²SCAN+rVV10 single point with band energies, 6 runs (6 atoms): from 8 s (14 k-points, bands at 5 k-points) to 36 s (144 k-points, bands at 113 k-points) on 4 vCPUs (Intel Xeon), summing to 85 s.", "r²SCAN+rVV10 single point with band energies (84 atoms, 1 k-point, bands at 4 k-points): 1.7 min on 16 vCPUs (Intel Xeon).", "The learned potential PET-MAD, relaxations of the shaken end members, with the choice of their supercell (84 atoms): 38 s on 4 vCPUs (Intel Xeon).", "HSE06 single point with band energies, 4 runs (6 atoms, bands at 5 k-points): from 32 s (14 k-points) to 72 s (144 k-points) on 16 vCPUs (Intel Xeon), summing to 3.9 min.", "icet and the learned potential PET-MAD, search for a special quasirandom structure, and its relaxation to start DFT from (84 atoms): 49 s on 4 vCPUs (Intel Xeon).", "r²SCAN+rVV10+SOC single point with band energies, 2 runs (6 atoms, 14 k-points, bands at 5 k-points): 22 to 23 s each on 4 vCPUs (Intel Xeon).", "r²SCAN+rVV10+SOC single point with band energies (84 atoms, 1 k-point, bands at 2 k-points): 4.5 min on 16 vCPUs (Intel Xeon).", "HSE06 single point with unfolded bands (84 atoms, 1 k-point, bands at 2 k-points): 62 min on 32 vCPUs (Intel Xeon).", "Together these used 37 vCPU-hours.", "Of these, the runs added for a random alloy's supercell (methods run: r²SCAN+rVV10, a learned potential, HSE06, r²SCAN+rVV10+SOC) used 37 vCPU-hours.", "A calculation may also rest on runs that weren't added for it.", "Its runs, timed or not, include those on its pure end members."]}}